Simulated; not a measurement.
{"formula": "Rb7EuFe6O2(PO4)8", "space_group": "P-1", "property": "effective masses", "method": {"name": "r²SCAN+U without spin–orbit coupling or phonons, as the bare bands' conductivity masses, averaged over each edge's carriers at 300 K", "program": "The DFT code and BoltzTraP2 26.3.1"}, "notes": ["A carrier's mass is the harmonic mean over directions.", "The distance to the next band is the least at one k-point, among the states within 0.1 eV of the edge.", "A density-of-states mass is that of one band with both spins which would hold as many carriers.", "Spin–orbit coupling on its heavy atoms can change the masses markedly.", "The moments are held in their order, which a real crystal may have lost at 300 K. Another order, even of nearly the same energy, can halve or double a heavy mass.", "Values are capped at 50 mₑ. A heavier mass is only rough, and the interpolation's noise can make it far too light.", "These masses can depend strongly on the U, and with the same U two codes differed by a quarter in one of our tests. Real carriers in such a crystal may hop as small polarons, which are left out.", "Coordinates of k are in the reciprocal axes of the conventional cell.", "The remaining notes are on the crystal's structure and ground state.", "r²SCAN puts Eu's filled 4f levels too high, which narrows the gap of a compound of divalent Eu or closes it, and its volume can be 5% too small. It also binds trivalent Eu too weakly, by about 0.6 eV for each Eu atom beyond its usual error, in our test against measurement.", "Beside the open 4f shell of trivalent Ce, Eu or Yb, the gap in r²SCAN+U usually opens at the 4f levels, and was 4 to 8 times too narrow in our tests on five oxides.", "r²SCAN+U can choose the wrong magnetic order, or give one to a crystal that really has none."], "caution": "Some of these results are doubtful; see the notes after them.", "structure": {"cell": {"a": 9.324, "b": 9.93, "c": 10.029, "alpha": 92.02, "beta": 93.95, "gamma": 116.08}, "sites": [["Rb", "1a", 0, 0, 0], ["Rb", "2i", 0.126, 0.975, 0.3754], ["Rb", "2i", 0.1823, 0.4398, 0.9064], ["Rb", "2i", 0.4257, 0.791, 0.6587], ["Eu", "1g", 0, 0.5, 0.5], ["Fe", "2i", 0.3353, 0.0933, 0.7551], ["Fe", "2i", 0.3418, 0.4222, 0.2774], ["Fe", "2i", 0.3452, 0.8937, 0.0337], ["P", "2i", 0.0589, 0.7573, 0.783], ["P", "2i", 0.2902, 0.3307, 0.5704], ["P", "2i", 0.3045, 0.7338, 0.3075], ["P", "2i", 0.4107, 0.2321, 0.0387], ["O", "2i", 0.08, 0.6288, 0.712], ["O", "2i", 0.1166, 0.2704, 0.218], ["O", "2i", 0.1265, 0.7828, 0.9316], ["O", "2i", 0.1471, 0.9032, 0.7092], ["O", "2i", 0.165, 0.3914, 0.5547], ["O", "2i", 0.2075, 0.7141, 0.4287], ["O", "2i", 0.2155, 0.1751, 0.6283], ["O", "2i", 0.2424, 0.8053, 0.199], ["O", "2i", 0.2834, 0.5801, 0.2497], ["O", "2i", 0.3175, 0.2189, 0.9004], ["O", "2i", 0.3215, 0.086, 0.1085], ["O", "2i", 0.339, 0.3058, 0.4297], ["O", "2i", 0.4122, 0.3672, 0.1195], ["O", "2i", 0.413, 0.7332, 0.9724], ["O", "2i", 0.4335, 0.4407, 0.6632], ["O", "2i", 0.432, 0.0071, 0.8765], ["O", "2i", 0.4834, 0.8379, 0.3551]], "relaxed_in": "r²SCAN+U (U = 2.5 eV on Fe)", "starting_structure": "a calculated one from the Materials Project"}, "values": {"electron_mass_mₑ": "over 50", "electron_masses_by_direction_mₑ": {"at 6° from a": "over 50", "at 15° from [01−1]": "over 50", "at 18° from [111]": "over 50"}, "electron_density_of_states_mass_mₑ": 11, "effective_density_of_conduction_states_at_300_K_per_cm3": 9.2e+20, "conduction_bottom_at": "zone-boundary point k = (0, 0.5, 0)", "distance_to_the_next_conduction_band_of_its_spin_eV": 2.34, "distance_to_the_conduction_bottom_of_the_other_spin_eV": 2.08, "hole_mass_mₑ": "over 50", "hole_masses_by_direction_mₑ": {"at 19° from [01−1]": "over 50", "at 24° from the normal to the bc plane": "over 50", "at 22° from [011]": "over 50"}, "hole_density_of_states_mass_mₑ": 10, "effective_density_of_valence_states_at_300_K_per_cm3": 7.9e+20, "valence_top_at": "zone-boundary point k = (0.5, 0, 0)", "distance_to_the_next_valence_band_of_its_spin_eV": 0.07, "distance_to_the_valence_top_of_the_other_spin_eV": 0.05}, "ground_state": {"method": "r²SCAN+U", "program": "dft", "energy_above_hull_meV_per_atom": 0, "magnetic_order": "ferrimagnetic", "kind_of_order_is_decided_in_this_method": false}, "notes_on_the_results": {"notes": ["Electrons, whose edge lies at the zone-boundary point k = (0, 0.5, 0): 130 mₑ at 6° from a, 430 at 15° from [01−1] and 1400 at 18° from [111], with a harmonic mean of 280. Their density-of-states mass, that of one band with both spins which would hold as many carriers as all their valleys do, is 11.0 mₑ. At the edge's own wavevector, the next band of its spin lies 2.36 eV higher. Among the states within 0.1 eV of the edge, that vertical distance falls to about 2.34 eV. The other spin's edge lies about 2.08 eV higher.", "Holes, whose edge lies at the zone-boundary point k = (0.5, 0, 0): 57 mₑ at 19° from [01−1], 84 at 24° from the normal to the bc plane and 240 at 22° from [011], with a harmonic mean of 89. Their density-of-states mass, that of one band with both spins which would hold as many carriers as all their valleys do, is 9.96 mₑ. At the edge's own wavevector, the next band of its spin lies 0.17 eV lower. Among the states within 0.1 eV of the edge, that vertical distance falls to about 0.07 eV. The other spin's edge lies about 0.05 eV lower.", "HSE06 puts the conduction bottom at zone-boundary point k = (0, 0.5, −0.5), so the electrons' masses may differ from these.", "The gap of these bands, 0.49 eV, is well under HSE06's, 2.81, but HSE06 can overstate the gaps of such compounds, so either may be the nearer.", "The real crystal may be a metal, without these band edges.", "The remaining notes are on the crystal's structure and ground state.", "Its Eu has a moment of about 6 μB, which marks it as trivalent, or nearly so. The real trivalent ion has no moment in its ground state, since its orbital moment, which is left out here, cancels its spin. r²SCAN+U also puts its one empty majority-spin 4f level at or just above the Fermi level, which closes any real gap or makes it far too narrow.", "The magnetic order is undecided, since the lowest states are too close to rank with confidence."], "on_the_method": {"known_error": "We have no test on magnets or on bands as narrow as its electrons' and holes', whose masses depend strongly on the functional and the U, and whose real carriers often hop as small polarons."}}, "run_times": {"this_property": ["r²SCAN+U single point with band energies, 8 runs (56 atoms, 48 k-points, spin-polarised): from 66 s (bands at 1 k-point) to 8.8 min (bands at 160 k-points) on 16 vCPUs (AMD EPYC), summing to 34 min.", "BoltzTraP2, band interpolation and Boltzmann transport (56 atoms, 10 bands, 279 irreducible k-points): 4 s on 4 vCPUs (AMD EPYC).", "Together these used 9.1 vCPU-hours."]}}